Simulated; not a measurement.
{"formula": "CaY2ZrO6", "space_group": "R3", "property": "phonon spectrum", "method": {"name": "harmonic phonons by finite displacements in r²SCAN", "program": "The DFT code for the forces and phonopy 4.13 for the interpolation, with our own scripts for the force constants and sums", "known_error": "In our tests of r²SCAN on insulators without moments, the highest optical frequency at Γ, without any longitudinal shift, was typically 1.3% from the measured one (91 crystals) and the entropy at 298 K 1.2% (62), with nine in ten within about 6 and 4%, but one soft polar mode was 30% too low."}, "notes": ["The force constants are from frozen waves at 4 distinct wavevectors, on a superlattice that is at least 11 Å across.", "The LO–TO splitting is from Born charges and ε∞ found by perturbation theory with r²SCAN.", "The optical frequencies at Γ are without the shift of the longitudinal modes.", "The sums over the modes are given whether or not the crystal survives to each temperature, and leave out anharmonicity and thermal expansion.", "An instability between the calculated wavevectors could be missed, as could a weak one to a uniform strain.", "The Debye temperature is that of a Debye spectrum with the same mean frequency, and can lie far from the usual one, which rests on the sound waves.", "The dispersion's lines are in the reciprocal axes of the conventional cell, and run from Γ up to the wave that doubles the primitive cell. A point with * is interpolated, which is least sure for the lowest branches, and can make a real mode imaginary. At ζ = 0 the longitudinal modes have their shift for that direction.", "Wavevectors q are in the reciprocal axes of the conventional cell.", "The remaining notes are on the crystal's structure and ground state.", "The gap in r²SCAN is typically 20 to 30% too narrow, by our tests."], "structure": {"cell": {"a": 5.707, "c": 14.949}, "sites": [["Ca", "3a", 0, 0, 0], ["Y", "3a", 0, 0, 0.2188], ["Y", "3a", 0, 0, 0.7207], ["Zr", "3a", 0, 0, 0.5086], ["O", "9b", 0.01, 0.3697, 0.7807], ["O", "9b", 0.0586, 0.6748, 0.2741]], "relaxed_in": "r²SCAN", "starting_structure": "a calculated one from the Alexandria database"}, "values": {"has_imaginary_modes": false, "highest_frequency_cm-1": 658, "optical_frequencies_at_gamma_cm-1": [153, 188, 188, 219, 229, 229, 245, 253, 253, 275, 275, 309, 309, 312, 325, 376, 376, 386, 412, 412, 440, 462, 462, 496, 496, 583, 631], "highest_longitudinal_frequency_at_gamma_cm-1": 658, "frequencies_at_zone_boundary_cm-1": {"q = (1/2, 0, 1/2)": [89, 103, 113, 124, 139, 151, 216, 222, 231, 245, 245, 256, 266, 284, 292, 295, 335, 355, 376, 388, 395, 410, 424, 446, 468, 490, 542, 574, 618, 651], "q = (0, 1/2, 1)": [96, 115, 117, 124, 145, 174, 185, 199, 202, 231, 239, 246, 279, 290, 308, 327, 331, 347, 373, 391, 395, 416, 448, 454, 468, 482, 525, 577, 595, 649], "q = (0, 0, 3/2)": [107, 107, 124, 128, 128, 132, 213, 234, 239, 239, 256, 256, 285, 285, 304, 314, 314, 344, 372, 372, 416, 416, 466, 472, 472, 485, 485, 569, 611, 651]}, "dispersion_cm-1": {"(ζ, 0, 0)": {"ζ = 0": [0, 0, 0, 153, 188, 189, 219, 229, 230, 245, 253, 259, 275, 278, 309, 312, 325, 344, 376, 386, 404, 412, 440, 453, 462, 494, 496, 583, 631, 658], "ζ = 3/4*": [81, 101, 118, 135, 143, 160, 201, 216, 231, 240, 248, 256, 278, 293, 300, 310, 330, 341, 375, 388, 407, 420, 435, 454, 472, 487, 519, 568, 614, 648], "ζ = 3/2": [96, 115, 117, 124, 145, 174, 185, 199, 202, 231, 239, 246, 279, 290, 308, 327, 331, 347, 373, 391, 395, 416, 448, 454, 468, 482, 525, 577, 595, 649]}, "(ζ, ζ, 0)": {"ζ = 0": [0, 0, 0, 153, 188, 189, 219, 229, 230, 245, 253, 259, 275, 278, 309, 312, 325, 344, 376, 386, 404, 412, 440, 453, 462, 494, 496, 583, 631, 658], "ζ = 1/3*": [95, 109, 115, 122, 137, 150, 185, 209, 232, 240, 247, 254, 281, 287, 298, 312, 338, 352, 376, 391, 400, 410, 419, 433, 470, 488, 542, 587, 597, 651], "ζ = 1/2": [96, 115, 117, 124, 145, 174, 185, 199, 202, 231, 239, 246, 279, 290, 308, 327, 331, 347, 373, 391, 395, 416, 448, 454, 468, 482, 525, 577, 595, 649]}, "(0, 0, ζ)": {"ζ = 0": [0, 0, 0, 153, 188, 188, 220, 229, 229, 253, 253, 275, 275, 288, 309, 309, 324, 343, 376, 376, 412, 412, 428, 462, 462, 496, 496, 579, 614, 645], "ζ = 3/4*": [63, 65, 98, 144, 160, 164, 207, 238, 242, 249, 257, 258, 278, 281, 311, 316, 318, 343, 365, 373, 417, 417, 449, 465, 468, 486, 497, 572, 614, 648], "ζ = 3/2": [107, 107, 124, 128, 128, 132, 213, 234, 239, 239, 256, 256, 285, 285, 304, 314, 314, 344, 372, 372, 416, 416, 466, 472, 472, 485, 485, 569, 611, 651]}}, "density_of_states": {"bin_width_cm-1": 40, "percent_of_modes": [0, 1, 8, 9, 4, 10, 11, 10, 7, 8, 9, 6, 4, 2, 4, 3, 3]}, "mean_frequency_cm-1": 325, "mean_frequency_by_element_cm-1": {"Ca": 238, "Y": 191, "Zr": 229, "O": 400}, "debye_temperature_of_the_mean_frequency_K": 623, "widest_gap_cm-1": 21, "branch_groups": [{"branches": 27, "range_cm-1": [0, 543], "kinetic_energy_percent": {"O": 56, "Y": 22, "Ca": 11, "Zr": 11}}, {"branches": 2, "range_cm-1": [564, 631], "kinetic_energy_percent": {"O": 93}}, {"branches": 1, "range_cm-1": [645, 658], "kinetic_energy_percent": {"O": 94}}], "zero_point_energy_meV_per_atom": 60.4, "vibrational_free_energy_meV_per_atom": {"50 K": 60, "100 K": 59, "200 K": 50, "298 K": 34, "600 K": -55, "1000 K": -228}, "vibrational_entropy_J_per_K_mol_atoms": {"50 K": 1.0, "100 K": 4.3, "200 K": 12.6, "298 K": 19.8, "600 K": 35.2, "1000 K": 47.5}, "isochoric_heat_capacity_J_per_K_mol_atoms": {"50 K": 2.4, "100 K": 7.9, "200 K": 16.1, "298 K": 20.0, "600 K": 23.5, "1000 K": 24.4}, "isochoric_specific_heat_at_298_K_J_per_g_K": 0.493, "mean_on_site_force_constant_N_per_m": {"Ca": 150, "Y": 239, "Zr": 360, "O": 168}, "rms_displacement_along_one_axis_at_298_K_Å": {"Ca": 0.076, "Y": 0.068, "Zr": 0.063, "O": 0.08}, "rms_displacement_along_one_axis_at_0_K_Å": {"Ca": 0.045, "Y": 0.035, "Zr": 0.033, "O": 0.056}, "rms_displacement_by_axis_at_298_K_Å": {"Ca": {"c": 0.081, "perpendicular to c": 0.074}, "Y": {"c": 0.072, "perpendicular to c": 0.066}, "Zr": {"c": 0.067, "perpendicular to c": 0.061}, "O": {"c": 0.085, "perpendicular to c": 0.078}}}, "ground_state": {"method": "r²SCAN", "program": "dft", "energy_above_hull_meV_per_atom": 43, "magnetic_order": "none"}, "notes_on_the_results": {"notes": ["The zone's boundary is listed only where a wave doubles the cell. The softest mode there has 40% of its kinetic energy on Y, 28% on O and 26% on Zr. O moves furthest."]}, "run_times": {"this_property": ["r²SCAN single point, 93 runs: from 10 s (10 atoms, 4×4×4 k-mesh) to 25 s (20 atoms, 32 k-points) on 4 vCPUs (AMD EPYC), summing to 30 min.", "r²SCAN DFPT permittivity and Born charges with their ground state (10 atoms, 4×4×4 k-mesh, further k-points of its own for the field's response): 9 s on 16 vCPUs (AMD EPYC).", "phonopy, phonon spectrum and thermal properties from given force constants (10 atoms): 5 s on 4 vCPUs (AMD EPYC).", "phonopy, phonon density of states from given force constants (10 atoms): 3 s on 4 vCPUs (AMD EPYC).", "phonopy, phonon dispersion from given force constants (10 atoms): 2 s on 4 vCPUs (AMD EPYC).", "Together these used 2.1 vCPU-hours."]}}